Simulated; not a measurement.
{"formula": "CsRbSiTeSe2", "space_group": "C2/m", "property": "refractive index and optical absorption", "method": {"name": "r²SCAN+rVV10 by independent particles, moved to HSE06's gap, without excitons, local fields, phonons or spin–orbit coupling", "program": "dft", "known_error": "In our tests on 54 crystals with direct gaps over 1.2 eV, it missed the refractive index measured below the gap by 3% on average, while Abbe numbers were about a quarter too high, and absorption near the edge was often only half the measured."}, "notes": ["If p, d or f levels of Te form a band edge, spin–orbit coupling mixes them, which can brighten a weak or forbidden transition, though not one that parity forbids, and can shrink the spread between polarisations.", "The onsets share the error of HSE06's gap. In our tests on 150 semiconductors to which it gave 1 to 4 eV, HSE06 missed the measured gap by 0.3 eV on average, and was up to about 1 eV too narrow in ionic ones.", "Coordinates of k are in the reciprocal axes of the conventional cell.", "The remaining notes are on the crystal's structure and ground state.", "The gap in r²SCAN+rVV10 is typically 20 to 30% too narrow, by our tests."], "caution": "Some of these results are doubtful; see the notes after them.", "structure": {"cell": {"a": 14.242, "b": 7.328, "c": 10.45, "beta": 126.08}, "sites": [["Cs", "4i", 0.2187, 0, 0.839], ["Rb", "4i", 0.4245, 0, 0.6381], ["Si", "4i", 0.1164, 0, 0.1781], ["Te", "4i", 0.108, 0, 0.4062], ["Se", "4g", 0, 0.2363, 0], ["Se", "4i", 0.2929, 0, 0.2346]], "relaxed_in": "r²SCAN+rVV10", "starting_structure": "a calculated one from the Open Quantum Materials Database"}, "values": {"refractive_index_at_long_wavelengths": 2.08, "electronic_permittivity": 4.34, "refractive_index_at_589_nm": 2.19, "refractive_index_at_589_nm_by_polarisation": {"along b": 2.05, "perpendicular to the bc plane": 2.2, "along c": 2.31}, "birefringence_at_long_wavelengths": 0.192, "birefringence_at_589_nm": 0.257, "abbe_number": null, "onset_of_direct_absorption_at_1_per_μm_eV": 2.98, "onset_above_band_gap_eV": 0.48, "onset_of_direct_absorption_at_10_per_μm_eV": 3.8, "direct_absorption_at_589_nm_per_μm": 0, "efficiency_of_an_ideal_solar_cell_0.5_μm_thick_by_direct_absorption_percent": 3.8}, "ground_state": {"method": "r²SCAN+rVV10", "program": "dft", "energy_above_hull_meV_per_atom": 1, "magnetic_order": "none"}, "notes_on_the_results": {"notes": ["Every transition is moved up by 0.55 eV, which makes the least direct gap 2.71 eV, as in HSE06. The band gap in HSE06 is 2.50 eV, and without phonons nothing is absorbed between the two.", "The transition across r²SCAN+rVV10's least direct gap, at the zone-boundary point k = (1, 0, −0.5), is forbidden or nearly so: its Kane energy 2|p|²/m is under 0.01 eV. The first transition at that point whose mean Kane energy is 1 eV or more lies 1.15 eV higher.", "Some polarisation reaches 1 per μm at 2.94 eV, and at 3.42 eV all of them do, a spread of 0.48 eV. The first polarisation lies at 57° from c and the last along b, 90° apart.", "Up to 10 eV, the mean ε₂, smoothed by 0.1 eV, has peaks of 3.4 at 4.1 eV and 8.2 at 7.0 eV.", "The mean index rises by 0.0919 from 656 to 486 nm, for an Abbe number of 12.9, which doesn't count, since the crystal absorbs at or near those wavelengths.", "Sunlight (AM1.5G) offers 6.2 mA/cm² above the band gap of 2.50 eV, of which a film 500 nm thick on a mirror, with no reflection at its front, absorbs 1.9 by direct transitions. With only the radiative loss of a perfect absorber with that gap, a film's efficiency would be 3.8%.", "Spin–orbit coupling, which is left out, narrows the least direct gap by 0.15 eV, and may move the onsets by as much."]}, "run_times": {"this_property": ["HSE06 single point with band energies (12 atoms, 30 k-points, bands at 5 k-points): 21 s on 16 vCPUs (AMD EPYC).", "r²SCAN+rVV10 single point with independent-particle optics (12 atoms, 45 k-points, 145 bands, k·p interpolation between the k-points): 2.1 min on 4 vCPUs (Intel Xeon).", "r²SCAN+rVV10 single point with independent-particle optics (12 atoms, 45 k-points, 1 k-point for the optics, 26 empty bands): 64 s on 4 vCPUs (Intel Xeon).", "Together these used 18 vCPU-minutes."]}}